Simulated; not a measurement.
{"material": "monolayer MoSSe (Se side down) on TaC(100)", "family": "contacts to monolayer semiconductors", "design": {"channel": "Se-down-MoSSe", "contact": "TaC", "face": null}, "system": "monolayer MoSSe (Se side down) on TaC(100)", "channel": "MoSSe (Se side down)", "contact": "TaC", "contact_structure": "rock salt", "contact_face": "(100)", "method": "One unstrained sheet on a slab of the contact, relaxed in r²SCAN+rVV10 by our DFT code, with 0.1 eV of Gaussian smearing, from a structure that the learned potential PET-MAD had chosen and relaxed. The free sheet's HSE06 band edges, with spin–orbit shifts from r²SCAN in VASP, are placed by the electrostatic potential at the sheet's innermost atoms. The values are the cells' weighted mean.", "check_against_measurements": {"summary": "Against published spectra of 18 monolayers on clean conductors (such as those of Bruix et al.), hole barriers were 0.20 eV off (root mean square, and 0.64 at worst), and the change from one channel to another 0.13 eV off, while three monolayer transistors' electron barriers (Xing et al. and Liu et al.) were 0.16 to 0.63 eV under the calculated ones. The change from one contact to another is much less sure: in those spectra it was 0.23 eV off, no better than predicting no change (0.20), and in devices, mostly of thicker flakes that were calculated as one sheet, it was 0.34 eV off against 0.42, a gain that rests on one laboratory's series, with only 5 of 14 large calculated changes measured at half their size or more. One more measured contact gave no result, as its relaxation didn't settle. A later comparison, with one spectrum each of MoSSe, WSSe, PtTe₂, phosphorene, arsenene and PbI₂ (such as that of Sakano et al.), was worse: their hole barriers were 0.38 eV off (0.73 for phosphorene), and a change of channel 0.41 eV, against 0.73 for predicting none. Beyond those, only the dichalcogenides of Mo and W, PtSe₂, InSe and GaSe were compared. The other properties, the metallic compounds and most of the other contacts weren't.", "properties": {"electron barrier": {"bar": "missed, with an error of 0.23 eV in a change of contact in spectra, against 0.20 for predicting no change, though it met the bar in devices and, over all the spectra, for a change of channel", "least_change_taken_as_resolved": "0.45 eV"}, "hole barrier": {"bar": "missed, with an error of 0.23 eV in a change of contact in spectra, against 0.20 for predicting no change, though it met the bar in devices and, over all the spectra, for a change of channel", "least_change_taken_as_resolved": "0.45 eV"}}, "failed": {"a barrier's change between two contacts, against spectra": "an error in a change of 0.23 eV, against a bar of 0.40 and 0.20 for predicting no change, though it beat that against devices"}}, "limits": "This is an ideal, clean and static contact to an undoped sheet, unlike a metal that is evaporated straight onto one. The free sheet's edges are moved rigidly, which leaves out the contact's screening of the gap and the mixing of their states. Barriers read from transistors can be far lower. Only pure Fe, Co and Ni have spin, and no charge density wave is looked for, though a contact's free top layer can relax into one. The sheet can shift one thin slab's work function by up to about 0.3 eV.", "notes": ["its edges are moved with the potential at its middle, so once carriers enter a band that lies on one side, the barriers can be off by about 0.3 eV"], "caution": "Some of these results are doubtful; see the notes after them.", "definitions": "The electron barrier is the sheet's conduction edge less the Fermi level, and the hole barrier the Fermi level less its valence edge. The spacing is between the two facing planes of atoms. The work of separation parts the two without letting either relax.", "free_sheet": {"structure": "Janus 2H", "lattice_A": [3.237, 3.237], "ionisation_energy_eV": 5.588, "electron_affinity_eV": 3.641}, "values": {"electron_barrier_eV": 0.383, "hole_barrier_eV": 1.565, "work_function_of_slab_underside_eV": 3.624, "vacuum_level_change_on_adding_sheet_eV": 1.136, "rigid_work_of_separation_J_per_m2": 0.615, "spacing_between_outer_planes_A": 3.121}, "cells": [{"contact_thickness": "4 planes", "contact_strains": [0.0277, -0.0291], "area_A2": 108.87, "weight": 0.5, "values": {"electron_barrier_eV": 0.361, "hole_barrier_eV": 1.586, "work_function_of_slab_underside_eV": 3.573, "vacuum_level_change_on_adding_sheet_eV": 1.165, "rigid_work_of_separation_J_per_m2": 0.602, "spacing_between_outer_planes_A": 3.149}, "largest_force_eV_per_A": 0.005, "structure_from_learned_potential": {"cell_A": [[-9.71, 0.0, 0.0], [3.237, -11.212, 0.0], [0.0, 0.0, 27.434]], "symbols": ["Mo", "S", "Se", "Mo", "S", "Se", "Mo", "S", "Se", "Mo", "S", "Se", "Mo", "S", "Se", "Mo", "S", "Se", "Mo", "S", "Se", "Mo", "S", "Se", "Mo", "S", "Se", "Mo", "S", "Se", "Mo", "S", "Se", "Mo", "S", "Se", "Ta", "Ta", "Ta", "Ta", "Ta", "Ta", "Ta", "Ta", "Ta", "Ta", "Ta", "C", "C", "C", "C", "C", "C", "C", "C", "C", "C", "C", "Ta", "Ta", "Ta", "Ta", "Ta", "Ta", "Ta", "Ta", "Ta", "Ta", "Ta", "C", "C", "C", "C", "C", "C", "C", "C", "C", "C", "C", "Ta", "Ta", "Ta", "Ta", "Ta", "Ta", "Ta", "Ta", "Ta", "Ta", "Ta", "C", "C", "C", "C", "C", "C", "C", "C", "C", "C", "C", "Ta", "Ta", "Ta", "Ta", "Ta", "Ta", "Ta", "Ta", "Ta", "Ta", "Ta", "C", "C", "C", "C", "C", "C", "C", "C", "C", "C", "C"], "positions_A": [[-9.816, -18.646, 18.875], [-9.805, -16.784, 20.427], [-9.805, -16.773, 17.212], [-11.417, -15.837, 18.898], [-11.407, -13.958, 20.419], [-11.403, -13.974, 17.21], [-13.032, -13.044, 18.88], [-13.05, -11.165, 20.397], [-13.038, -11.186, 17.182], [-6.579, -18.648, 18.889], [-6.576, -16.783, 20.434], [-6.568, -16.78, 17.227], [-8.186, -15.844, 18.892], [-8.174, -13.961, 20.409], [-8.169, -13.988, 17.19], [-9.788, -13.031, 18.872], [-9.796, -11.16, 20.397], [-9.801, -11.158, 17.18], [-11.426, -10.239, 18.864], [-11.439, -8.379, 20.41], [-11.437, -8.365, 17.197], [-3.338, -18.64, 18.882], [-3.327, -16.781, 20.434], [-3.329, -16.762, 17.228], [-4.949, -15.847, 18.905], [-4.949, -13.962, 20.418], [-4.931, -13.998, 17.208], [-6.557, -13.038, 18.861], [-6.565, -11.166, 20.386], [-6.566, -11.175, 17.145], [-8.18, -10.231, 18.853], [-8.19, -8.378, 20.41], [-8.199, -8.34, 17.196], [-4.955, -10.24, 18.845], [-4.958, -8.383, 20.4], [-4.965, -8.354, 17.175], [1.18, -7.14, 13.643], [0.292, -10.199, 13.643], [-0.001, -0.0, 13.649], [-0.888, -3.059, 13.644], [-1.764, -6.117, 13.642], [-2.644, -9.171, 13.644], [-3.828, -2.043, 13.642], [-4.704, -5.1, 13.642], [-5.584, -8.155, 13.645], [-6.767, -1.014, 13.643], [-7.65, -4.075, 13.643], [-3.674, -7.136, 13.85], [-4.559, -10.193, 13.851], [-1.62, -11.214, 13.849], [-5.743, -3.062, 13.845], [-6.62, -6.12, 13.844], [2.208, -9.178, 13.849], [-8.684, -2.036, 13.846], [0.148, -5.095, 13.844], [-0.732, -8.153, 13.847], [-1.917, -1.022, 13.854], [-2.798, -4.078, 13.851], [-6.62, -6.116, 11.483], [2.207, -9.174, 11.483], [-4.561, -10.193, 11.483], [-8.68, -2.039, 11.483], [0.147, -5.096, 11.483], [-0.736, -8.154, 11.483], [-1.913, -1.019, 11.483], [-2.795, -4.077, 11.483], [-3.678, -7.135, 11.483], [-4.855, 0.0, 11.483], [-5.738, -3.058, 11.483], [-1.765, -6.116, 11.586], [-2.648, -9.174, 11.586], [0.294, -10.193, 11.586], [-3.825, -2.039, 11.586], [-4.708, -5.096, 11.586], [-5.591, -8.154, 11.586], [-6.768, -1.019, 11.586], [-7.65, -4.077, 11.586], [1.177, -7.135, 11.586], [3.237, -11.212, 11.586], [-0.883, -3.058, 11.586], [-4.708, -5.096, 9.382], [-5.591, -8.154, 9.382], [-2.648, -9.174, 9.382], [-6.768, -1.019, 9.382], [-7.65, -4.077, 9.382], [1.177, -7.135, 9.382], [3.237, -11.212, 9.382], [-0.883, -3.058, 9.382], [-1.765, -6.116, 9.382], [0.294, -10.193, 9.382], [-3.825, -2.039, 9.382], [0.147, -5.096, 9.264], [-0.736, -8.154, 9.264], [2.207, -9.174, 9.264], [-1.913, -1.019, 9.264], [-2.795, -4.077, 9.264], [-3.678, -7.135, 9.264], [-1.618, -11.212, 9.264], [-5.738, -3.058, 9.264], [-6.62, -6.116, 9.264], [-4.561, -10.193, 9.264], [-8.68, -2.039, 9.264], [-2.795, -4.077, 7.218], [-3.678, -7.135, 7.218], [-0.736, -8.154, 7.218], [-1.618, -11.212, 7.218], [-5.738, -3.058, 7.218], [-6.62, -6.116, 7.218], [-4.561, -10.193, 7.218], [-8.68, -2.039, 7.218], [0.147, -5.096, 7.218], [2.207, -9.174, 7.218], [-1.913, -1.019, 7.218], [-7.65, -4.077, 7.0], [1.177, -7.135, 7.0], [-5.591, -8.154, 7.0], [3.237, -11.212, 7.0], [-0.883, -3.058, 7.0], [-1.765, -6.116, 7.0], [0.294, -10.193, 7.0], [-3.825, -2.039, 7.0], [-4.708, -5.096, 7.0], [-2.648, -9.174, 7.0], [-6.768, -1.019, 7.0]]}, "structure_after_dft": {"cell_A": [[-9.71, 0.0, 0.0], [3.237, -11.212, 0.0], [0.0, 0.0, 27.434]], "symbols": ["Mo", "S", "Se", "Mo", "S", "Se", "Mo", "S", "Se", "Mo", "S", "Se", "Mo", "S", "Se", "Mo", "S", "Se", "Mo", "S", "Se", "Mo", "S", "Se", "Mo", "S", "Se", "Mo", "S", "Se", "Mo", "S", "Se", "Mo", "S", "Se", "Ta", "Ta", "Ta", "Ta", "Ta", "Ta", "Ta", "Ta", "Ta", "Ta", "Ta", "C", "C", "C", "C", "C", "C", "C", "C", "C", "C", "C", "Ta", "Ta", "Ta", "Ta", "Ta", "Ta", "Ta", "Ta", "Ta", "Ta", "Ta", "C", "C", "C", "C", "C", "C", "C", "C", "C", "C", "C", "Ta", "Ta", "Ta", "Ta", "Ta", "Ta", "Ta", "Ta", "Ta", "Ta", "Ta", "C", "C", "C", "C", "C", "C", "C", "C", "C", "C", "C", "Ta", "Ta", "Ta", "Ta", "Ta", "Ta", "Ta", "Ta", "Ta", "Ta", "Ta", "C", "C", "C", "C", "C", "C", "C", "C", "C", "C", "C"], "positions_A": [[-9.826, -18.646, 18.658], [-9.799, -16.788, 20.211], [-9.807, -16.762, 16.987], [-11.405, -15.825, 18.709], [-11.382, -13.938, 20.202], [-11.379, -13.968, 16.988], [-13.017, -13.043, 18.674], [-13.049, -11.158, 20.159], [-13.036, -11.211, 16.938], [-6.59, -18.648, 18.692], [-6.583, -16.786, 20.233], [-6.569, -16.782, 17.025], [-8.182, -15.838, 18.692], [-8.16, -13.948, 20.182], [-8.139, -13.999, 16.95], [-9.766, -13.02, 18.652], [-9.786, -11.148, 20.156], [-9.787, -11.135, 16.93], [-11.424, -10.238, 18.64], [-11.454, -8.388, 20.186], [-11.458, -8.365, 16.968], [-3.34, -18.632, 18.681], [-3.316, -16.776, 20.234], [-3.328, -16.74, 17.028], [-4.946, -15.844, 18.728], [-4.941, -13.947, 20.206], [-4.911, -14.023, 16.994], [-6.546, -13.036, 18.641], [-6.558, -11.157, 20.14], [-6.56, -11.176, 16.902], [-8.174, -10.218, 18.626], [-8.193, -8.378, 20.189], [-8.211, -8.302, 16.972], [-4.953, -10.235, 18.609], [-4.96, -8.39, 20.168], [-4.991, -8.335, 16.937], [1.188, -7.144, 13.745], [0.29, -10.206, 13.749], [-0.004, -0.001, 13.774], [-0.898, -3.053, 13.755], [-1.759, -6.11, 13.736], [-2.635, -9.162, 13.742], [-3.843, -2.049, 13.736], [-4.706, -5.106, 13.734], [-5.573, -8.161, 13.761], [-6.772, -1.002, 13.747], [-7.655, -4.068, 13.74], [-3.668, -7.135, 13.895], [-4.558, -10.188, 13.895], [-1.622, -11.212, 13.891], [-5.749, -3.062, 13.89], [-6.617, -6.124, 13.888], [2.212, -9.182, 13.89], [-8.688, -2.03, 13.891], [0.151, -5.089, 13.887], [-0.724, -8.151, 13.889], [-1.922, -1.023, 13.894], [-2.801, -4.078, 13.894], [-6.62, -6.116, 11.57], [2.207, -9.174, 11.57], [-4.561, -10.193, 11.57], [-8.68, -2.039, 11.57], [0.147, -5.096, 11.57], [-0.736, -8.154, 11.57], [-1.913, -1.019, 11.57], [-2.795, -4.077, 11.57], [-3.678, -7.135, 11.57], [-4.855, 0.0, 11.57], [-5.738, -3.058, 11.57], [-1.765, -6.116, 11.695], [-2.648, -9.174, 11.695], [0.294, -10.193, 11.695], [-3.825, -2.039, 11.695], [-4.708, -5.096, 11.695], [-5.591, -8.154, 11.695], [-6.768, -1.019, 11.695], [-7.65, -4.077, 11.695], [1.177, -7.135, 11.695], [3.237, -11.212, 11.695], [-0.883, -3.058, 11.695], [-4.708, -5.096, 9.491], [-5.591, -8.154, 9.491], [-2.648, -9.174, 9.491], [-6.768, -1.019, 9.491], [-7.65, -4.077, 9.491], [1.177, -7.135, 9.491], [3.237, -11.212, 9.491], [-0.883, -3.058, 9.491], [-1.765, -6.116, 9.491], [0.294, -10.193, 9.491], [-3.825, -2.039, 9.491], [0.147, -5.096, 9.351], [-0.736, -8.154, 9.351], [2.207, -9.174, 9.351], [-1.913, -1.019, 9.351], [-2.795, -4.077, 9.351], [-3.678, -7.135, 9.351], [-1.618, -11.212, 9.351], [-5.738, -3.058, 9.351], [-6.62, -6.116, 9.351], [-4.561, -10.193, 9.351], [-8.68, -2.039, 9.351], [-2.795, -4.077, 7.315], [-3.678, -7.135, 7.315], [-0.736, -8.154, 7.315], [-1.618, -11.212, 7.315], [-5.738, -3.058, 7.315], [-6.62, -6.116, 7.315], [-4.561, -10.193, 7.315], [-8.68, -2.039, 7.315], [0.147, -5.096, 7.315], [2.207, -9.174, 7.315], [-1.913, -1.019, 7.315], [-7.65, -4.077, 7.122], [1.177, -7.135, 7.122], [-5.591, -8.154, 7.122], [3.237, -11.212, 7.122], [-0.883, -3.058, 7.122], [-1.765, -6.116, 7.122], [0.294, -10.193, 7.122], [-3.825, -2.039, 7.122], [-4.708, -5.096, 7.122], [-2.648, -9.174, 7.122], [-6.768, -1.019, 7.122]]}}, {"contact_thickness": "5 planes", "contact_strains": [0.0277, -0.0291], "area_A2": 108.87, "weight": 0.5, "values": {"electron_barrier_eV": 0.404, "hole_barrier_eV": 1.543, "work_function_of_slab_underside_eV": 3.674, "vacuum_level_change_on_adding_sheet_eV": 1.108, "rigid_work_of_separation_J_per_m2": 0.628, "spacing_between_outer_planes_A": 3.093}, "largest_force_eV_per_A": 0.033, "structure_from_learned_potential": {"cell_A": [[-9.71, 0.0, 0.0], [3.237, -11.212, 0.0], [0.0, 0.0, 29.679]], "symbols": ["Mo", "S", "Se", "Mo", "S", "Se", "Mo", "S", "Se", "Mo", "S", "Se", "Mo", "S", "Se", "Mo", "S", "Se", "Mo", "S", "Se", "Mo", "S", "Se", "Mo", "S", "Se", "Mo", "S", "Se", "Mo", "S", "Se", "Mo", "S", "Se", "Ta", "Ta", "Ta", "Ta", "Ta", "Ta", "Ta", "Ta", "Ta", "Ta", "Ta", "C", "C", "C", "C", "C", "C", "C", "C", "C", "C", "C", "Ta", "Ta", "Ta", "Ta", "Ta", "Ta", "Ta", "Ta", "Ta", "Ta", "Ta", "C", "C", "C", "C", "C", "C", "C", "C", "C", "C", "C", "Ta", "Ta", "Ta", "Ta", "Ta", "Ta", "Ta", "Ta", "Ta", "Ta", "Ta", "C", "C", "C", "C", "C", "C", "C", "C", "C", "C", "C", "Ta", "Ta", "Ta", "Ta", "Ta", "Ta", "Ta", "Ta", "Ta", "Ta", "Ta", "C", "C", "C", "C", "C", "C", "C", "C", "C", "C", "C", "Ta", "Ta", "Ta", "Ta", "Ta", "Ta", "Ta", "Ta", "Ta", "Ta", "Ta", "C", "C", "C", "C", "C", "C", "C", "C", "C", "C", "C"], "positions_A": [[-9.815, -18.648, 21.121], [-9.805, -16.786, 22.672], [-9.805, -16.775, 19.458], [-11.418, -15.84, 21.143], [-11.409, -13.961, 22.665], [-11.406, -13.977, 19.456], [-13.034, -13.046, 21.125], [-13.05, -11.168, 22.644], [-13.039, -11.187, 19.429], [-6.579, -18.65, 21.134], [-6.576, -16.785, 22.679], [-6.568, -16.782, 19.472], [-8.187, -15.846, 21.137], [-8.176, -13.964, 22.656], [-8.171, -13.99, 19.438], [-9.79, -13.034, 21.118], [-9.798, -11.163, 22.644], [-9.802, -11.162, 19.428], [-11.427, -10.242, 21.111], [-11.438, -8.38, 22.657], [-11.436, -8.367, 19.444], [-3.338, -18.643, 21.129], [-3.328, -16.783, 22.679], [-3.33, -16.766, 19.473], [-4.95, -15.848, 21.15], [-4.95, -13.965, 22.664], [-4.933, -13.999, 19.454], [-6.559, -13.04, 21.109], [-6.566, -11.169, 22.634], [-6.567, -11.177, 19.395], [-8.182, -10.233, 21.101], [-8.191, -8.379, 22.656], [-8.199, -8.344, 19.443], [-4.955, -10.242, 21.094], [-4.957, -8.384, 22.647], [-4.964, -8.357, 19.423], [1.179, -7.14, 15.877], [0.292, -10.199, 15.876], [-0.001, -0.001, 15.882], [-0.888, -3.059, 15.877], [-1.764, -6.117, 15.875], [-2.645, -9.172, 15.876], [-3.828, -2.043, 15.875], [-4.705, -5.099, 15.875], [-5.585, -8.155, 15.878], [-6.767, -1.014, 15.876], [-7.65, -4.075, 15.877], [-3.674, -7.136, 16.091], [-4.559, -10.193, 16.091], [-1.62, -11.214, 16.089], [-5.743, -3.062, 16.085], [-6.621, -6.119, 16.084], [2.207, -9.177, 16.089], [-8.683, -2.037, 16.086], [0.148, -5.096, 16.084], [-0.732, -8.153, 16.087], [-1.918, -1.022, 16.094], [-2.799, -4.079, 16.092], [-6.62, -6.116, 13.737], [2.207, -9.174, 13.737], [-4.561, -10.193, 13.737], [-8.68, -2.039, 13.737], [0.147, -5.096, 13.737], [-0.736, -8.154, 13.737], [-1.913, -1.019, 13.737], [-2.795, -4.077, 13.737], [-3.678, -7.135, 13.737], [-4.855, 0.0, 13.737], [-5.738, -3.058, 13.737], [-1.765, -6.116, 13.799], [-2.648, -9.174, 13.799], [0.294, -10.193, 13.799], [-3.825, -2.039, 13.799], [-4.708, -5.096, 13.799], [-5.591, -8.154, 13.799], [-6.768, -1.019, 13.799], [-7.65, -4.077, 13.799], [1.177, -7.135, 13.799], [3.237, -11.212, 13.799], [-0.883, -3.058, 13.799], [-4.708, -5.096, 11.538], [-5.591, -8.154, 11.538], [-2.648, -9.174, 11.538], [-6.768, -1.019, 11.538], [-7.65, -4.077, 11.538], [1.177, -7.135, 11.538], [3.237, -11.212, 11.538], [-0.883, -3.058, 11.538], [-1.765, -6.116, 11.538], [0.294, -10.193, 11.538], [-3.825, -2.039, 11.538], [0.147, -5.096, 11.548], [-0.736, -8.154, 11.548], [2.207, -9.174, 11.548], [-1.913, -1.019, 11.548], [-2.795, -4.077, 11.548], [-3.678, -7.135, 11.548], [-1.618, -11.212, 11.548], [-5.738, -3.058, 11.548], [-6.62, -6.116, 11.548], [-4.561, -10.193, 11.548], [-8.68, -2.039, 11.548], [-2.795, -4.077, 9.37], [-3.678, -7.135, 9.37], [-0.736, -8.154, 9.37], [-1.618, -11.212, 9.37], [-5.738, -3.058, 9.37], [-6.62, -6.116, 9.37], [-4.561, -10.193, 9.37], [-8.68, -2.039, 9.37], [0.147, -5.096, 9.37], [2.207, -9.174, 9.37], [-1.913, -1.019, 9.37], [-7.65, -4.077, 9.284], [1.177, -7.135, 9.284], [-5.591, -8.154, 9.284], [3.237, -11.212, 9.284], [-0.883, -3.058, 9.284], [-1.765, -6.116, 9.284], [0.294, -10.193, 9.284], [-3.825, -2.039, 9.284], [-4.708, -5.096, 9.284], [-2.648, -9.174, 9.284], [-6.768, -1.019, 9.284], [-0.883, -3.058, 7.223], [-1.765, -6.116, 7.223], [1.177, -7.135, 7.223], [0.294, -10.193, 7.223], [-3.825, -2.039, 7.223], [-4.708, -5.096, 7.223], [-2.648, -9.174, 7.223], [-6.768, -1.019, 7.223], [-7.65, -4.077, 7.223], [-5.591, -8.154, 7.223], [0.0, 0.0, 7.223], [-5.738, -3.058, 7.0], [-6.62, -6.116, 7.0], [-3.678, -7.135, 7.0], [-4.561, -10.193, 7.0], [-8.68, -2.039, 7.0], [0.147, -5.096, 7.0], [2.207, -9.174, 7.0], [-1.913, -1.019, 7.0], [-2.795, -4.077, 7.0], [-0.736, -8.154, 7.0], [-1.618, -11.212, 7.0]]}, "structure_after_dft": {"cell_A": [[-9.71, 0.0, 0.0], [3.237, -11.212, 0.0], [0.0, 0.0, 29.679]], "symbols": ["Mo", "S", "Se", "Mo", "S", "Se", "Mo", "S", "Se", "Mo", "S", "Se", "Mo", "S", "Se", "Mo", "S", "Se", "Mo", "S", "Se", "Mo", "S", "Se", "Mo", "S", "Se", "Mo", "S", "Se", "Mo", "S", "Se", "Mo", "S", "Se", "Ta", "Ta", "Ta", "Ta", "Ta", "Ta", "Ta", "Ta", "Ta", "Ta", "Ta", "C", "C", "C", "C", "C", "C", "C", "C", "C", "C", "C", "Ta", "Ta", "Ta", "Ta", "Ta", "Ta", "Ta", "Ta", "Ta", "Ta", "Ta", "C", "C", "C", "C", "C", "C", "C", "C", "C", "C", "C", "Ta", "Ta", "Ta", "Ta", "Ta", "Ta", "Ta", "Ta", "Ta", "Ta", "Ta", "C", "C", "C", "C", "C", "C", "C", "C", "C", "C", "C", "Ta", "Ta", "Ta", "Ta", "Ta", "Ta", "Ta", "Ta", "Ta", "Ta", "Ta", "C", "C", "C", "C", "C", "C", "C", "C", "C", "C", "C", "Ta", "Ta", "Ta", "Ta", "Ta", "Ta", "Ta", "Ta", "Ta", "Ta", "Ta", "C", "C", "C", "C", "C", "C", "C", "C", "C", "C", "C"], "positions_A": [[-9.83, -18.649, 20.86], [-9.799, -16.792, 22.416], [-9.809, -16.762, 19.194], [-11.404, -15.824, 20.917], [-11.375, -13.934, 22.405], [-11.376, -13.971, 19.192], [-13.015, -13.047, 20.878], [-13.05, -11.158, 22.358], [-13.036, -11.222, 19.135], [-6.595, -18.651, 20.898], [-6.586, -16.79, 22.442], [-6.571, -16.785, 19.235], [-8.182, -15.84, 20.9], [-8.158, -13.945, 22.382], [-8.131, -14.005, 19.149], [-9.76, -13.018, 20.848], [-9.784, -11.146, 22.353], [-9.785, -11.13, 19.127], [-11.426, -10.243, 20.838], [-11.459, -8.394, 22.388], [-11.464, -8.368, 19.169], [-3.343, -18.63, 20.888], [-3.315, -16.776, 22.444], [-3.329, -16.738, 19.24], [-4.948, -15.847, 20.939], [-4.94, -13.947, 22.412], [-4.906, -14.032, 19.199], [-6.542, -13.039, 20.841], [-6.556, -11.156, 22.335], [-6.56, -11.179, 19.096], [-8.174, -10.214, 20.822], [-8.195, -8.379, 22.393], [-8.213, -8.292, 19.175], [-4.952, -10.237, 20.803], [-4.961, -8.395, 22.368], [-5.0, -8.331, 19.134], [1.191, -7.152, 16.0], [0.291, -10.216, 16.003], [-0.005, -0.0, 16.039], [-0.904, -3.045, 16.014], [-1.757, -6.105, 15.988], [-2.632, -9.155, 15.995], [-3.847, -2.052, 15.988], [-4.704, -5.114, 15.987], [-5.568, -8.17, 16.023], [-6.774, -0.99, 16.003], [-7.658, -4.062, 15.994], [-3.666, -7.134, 16.159], [-4.556, -10.186, 16.158], [-1.622, -11.212, 16.154], [-5.752, -3.062, 16.152], [-6.617, -6.126, 16.147], [2.212, -9.185, 16.151], [-8.689, -2.027, 16.152], [0.152, -5.087, 16.144], [-0.721, -8.151, 16.148], [-1.924, -1.025, 16.158], [-2.803, -4.079, 16.157], [-6.62, -6.116, 13.883], [2.207, -9.174, 13.883], [-4.561, -10.193, 13.883], [-8.68, -2.039, 13.883], [0.147, -5.096, 13.883], [-0.736, -8.154, 13.883], [-1.913, -1.019, 13.883], [-2.795, -4.077, 13.883], [-3.678, -7.135, 13.883], [-4.855, 0.0, 13.883], [-5.738, -3.058, 13.883], [-1.765, -6.116, 13.884], [-2.648, -9.174, 13.884], [0.294, -10.193, 13.884], [-3.825, -2.039, 13.884], [-4.708, -5.096, 13.884], [-5.591, -8.154, 13.884], [-6.768, -1.019, 13.884], [-7.65, -4.077, 13.884], [1.177, -7.135, 13.884], [3.237, -11.212, 13.884], [-0.883, -3.058, 13.884], [-4.708, -5.096, 11.648], [-5.591, -8.154, 11.648], [-2.648, -9.174, 11.648], [-6.768, -1.019, 11.648], [-7.65, -4.077, 11.648], [1.177, -7.135, 11.648], [3.237, -11.212, 11.648], [-0.883, -3.058, 11.648], [-1.765, -6.116, 11.648], [0.294, -10.193, 11.648], [-3.825, -2.039, 11.648], [0.147, -5.096, 11.655], [-0.736, -8.154, 11.655], [2.207, -9.174, 11.655], [-1.913, -1.019, 11.655], [-2.795, -4.077, 11.655], [-3.678, -7.135, 11.655], [-1.618, -11.212, 11.655], [-5.738, -3.058, 11.655], [-6.62, -6.116, 11.655], [-4.561, -10.193, 11.655], [-8.68, -2.039, 11.655], [-2.795, -4.077, 9.435], [-3.678, -7.135, 9.435], [-0.736, -8.154, 9.435], [-1.618, -11.212, 9.435], [-5.738, -3.058, 9.435], [-6.62, -6.116, 9.435], [-4.561, -10.193, 9.435], [-8.68, -2.039, 9.435], [0.147, -5.096, 9.435], [2.207, -9.174, 9.435], [-1.913, -1.019, 9.435], [-7.65, -4.077, 9.421], [1.177, -7.135, 9.421], [-5.591, -8.154, 9.421], [3.237, -11.212, 9.421], [-0.883, -3.058, 9.421], [-1.765, -6.116, 9.421], [0.294, -10.193, 9.421], [-3.825, -2.039, 9.421], [-4.708, -5.096, 9.421], [-2.648, -9.174, 9.421], [-6.768, -1.019, 9.421], [-0.883, -3.058, 7.323], [-1.765, -6.116, 7.323], [1.177, -7.135, 7.323], [0.294, -10.193, 7.323], [-3.825, -2.039, 7.323], [-4.708, -5.096, 7.323], [-2.648, -9.174, 7.323], [-6.768, -1.019, 7.323], [-7.65, -4.077, 7.323], [-5.591, -8.154, 7.323], [0.0, 0.0, 7.323], [-5.738, -3.058, 7.12], [-6.62, -6.116, 7.12], [-3.678, -7.135, 7.12], [-4.561, -10.193, 7.12], [-8.68, -2.039, 7.12], [0.147, -5.096, 7.12], [2.207, -9.174, 7.12], [-1.913, -1.019, 7.12], [-2.795, -4.077, 7.12], [-0.736, -8.154, 7.12], [-1.618, -11.212, 7.12]]}}], "notes_on_the_results": {"notes": ["the sheet is polar, so its ionisation energy and affinity are those of the side that faces the contact; on the free sheet's far side the vacuum level differs from that side's by +0.74 eV, in r²SCAN", "some of the sheet's atoms lie about a bond's length from the contact's, so mixed states may lie in its gap"]}, "run_times": ["starting structure from the learned potential PET-MAD, 2 runs (124 to 146 atoms): 37 to 64 s each on 16 vCPUs (AMD EPYC, Intel Xeon).", "r²SCAN+rVV10 relaxation in our DFT code, 2 runs (124 to 146 atoms): 381 to 408 s each on 60 vCPUs (AMD EPYC).", "r²SCAN+rVV10 single point in our DFT code, 2 runs (124 to 146 atoms): 177 to 212 s each on 60 vCPUs (AMD EPYC).", "r²SCAN+rVV10 single points on the whole and its two parts in our DFT code, 2 runs (124 to 146 atoms): 171 to 179 s each on 60 vCPUs (AMD EPYC, Intel Xeon)."]}